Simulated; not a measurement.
{"formula": "Ba3P2Se8", "space_group": "P2_1/c", "property": "band gap", "method": {"name": "HSE06, without phonons or spin–orbit coupling, but for the values that name the coupling", "program": "dft", "known_error": "In our tests on 150 semiconductors to which it gave 1 to 4 eV, HSE06 missed the measured gap by 0.3 eV on average, and was up to about 1 eV too narrow in ionic ones."}, "caution": "The crystal's structure or ground state is in some doubt; see the notes after the results.", "values": {"band_gap_eV": 2.04, "gap_type": "direct", "valence_top_at": "Γ", "conduction_bottom_at": "Γ", "least_direct_gap_eV": 2.04, "band_gap_with_spin_orbit_eV": 2.04}, "structure": {"cell": {"a": 18.019, "b": 6.888, "c": 12.241, "beta": 89.69}, "sites": [["Ba", "4e", 0.0783, 0.0083, 0.1478], ["Ba", "4e", 0.2545, 0.0682, 0.4719], ["Ba", "4e", 0.4231, 0.516, 0.3271], ["P", "4e", 0.1389, 0.5459, 0.3326], ["P", "4e", 0.3619, 0.0206, 0.1673], ["Se", "4e", 0.0695, 0.716, 0.8975], ["Se", "4e", 0.0908, 0.2309, 0.8927], ["Se", "4e", 0.1248, 0.5472, 0.1537], ["Se", "4e", 0.2486, 0.5856, 0.409], ["Se", "4e", 0.2513, 0.1429, 0.2005], ["Se", "4e", 0.3781, 0.7345, 0.0913], ["Se", "4e", 0.4199, 0.0098, 0.326], ["Se", "4e", 0.421, 0.2345, 0.0646]], "relaxed_in": "r²SCAN+rVV10", "starting_structure": "a calculated one from the Materials Project"}, "ground_state": {"method": "r²SCAN+rVV10", "program": "dft", "energy_above_hull_meV_per_atom": 7, "band_gap_eV": 1.5, "magnetic_order": "none"}, "notes_on_the_results": {"notes": ["Spin–orbit coupling doesn't change the gap in r²SCAN on this structure, and so is taken not to change HSE06's.", "The remaining notes are on the crystal's structure and ground state.", "Learned potentials relaxed some other structures of this formula and put them higher, and DFT didn't calculate them, so one may still be lower."]}, "run_times": {"this_property": ["HSE06 single point (52 atoms, 4 k-points): 41 s on 32 vCPUs (AMD EPYC).", "r²SCAN single point, 2 runs (52 atoms): 12 s (8 k-points) and 31 s (30 k-points) on 16 vCPUs (AMD EPYC).", "r²SCAN single point with band energies, 2 runs (52 atoms, 8 k-points): 19 s (bands at 5 k-points) and 51 s (bands at 32 k-points) on 16 vCPUs (AMD EPYC).", "r²SCAN+SOC single point with band energies (52 atoms, 8 k-points, with a search for the band edges over many further k-points): 2.2 min on 16 vCPUs (AMD EPYC).", "Together these used 87 vCPU-minutes.", "Of these, the runs added for a study of the band edges with spin–orbit coupling (methods run: r²SCAN, r²SCAN+SOC) used 65 vCPU-minutes.", "A calculation may also rest on runs that weren't added for it."]}}